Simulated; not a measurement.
{"formula": "PbFe4As10O22", "space_group": "P-1", "property": "altermagnetism and spin splitting", "method": {"name": "r²SCAN+U+rVV10 (U = 2.5 eV on Fe)", "program": "dft", "known_error": "Its classing of a given order agreed with a second analysis for all 137 antiferromagnets in our tests, so it is as sure as the calculated order and structure."}, "notes": ["The values leave out spin–orbit coupling.", "The remaining notes are on the crystal's structure and ground state.", "In our tests on oxides, the gap in r²SCAN with a U missed measured ones by 0.5 eV on average, and was about as often too wide as too narrow.", "r²SCAN+U+rVV10 can choose the wrong magnetic order, or give one to a crystal that really has none."], "values": {"is_altermagnet": false, "largest_spin_moment_within_a_sphere_μB": 4.02}, "structure": {"cell": {"a": 9.807, "b": 10.39, "c": 11.892, "alpha": 82.3, "beta": 66.5, "gamma": 79.77}, "sites": [["Pb", "2i", 0.0114, 0.2563, 0.4824], ["Fe", "2i", 0.2118, 0.9847, 0.262], ["Fe", "2i", 0.2429, 0.5189, 0.2745], ["Fe", "2i", 0.3306, 0.249, 0.1645], ["Fe", "2i", 0.3979, 0.7526, 0.0934], ["As", "2i", 0.0031, 0.4476, 0.173], ["As", "2i", 0.0253, 0.7711, 0.2096], ["As", "2i", 0.0701, 0.1683, 0.068], ["As", "2i", 0.141, 0.9536, 0.6768], ["As", "2i", 0.2902, 0.4636, 0.5294], ["As", "2i", 0.3195, 0.5044, 0.9608], ["As", "2i", 0.379, 0.7365, 0.3784], ["As", "2i", 0.3981, 0.0126, 0.8791], ["As", "2i", 0.4084, 0.0604, 0.4024], ["As", "2i", 0.4547, 0.6738, 0.6956], ["O", "2i", 0.0097, 0.0647, 0.3592], ["O", "2i", 0.0507, 0.7037, 0.8336], ["O", "2i", 0.0491, 0.9503, 0.845], ["O", "2i", 0.0613, 0.6482, 0.3148], ["O", "2i", 0.1064, 0.1325, 0.6625], ["O", "2i", 0.1317, 0.4667, 0.0157], ["O", "2i", 0.1431, 0.3834, 0.2361], ["O", "2i", 0.1819, 0.4506, 0.4465], ["O", "2i", 0.1894, 0.8514, 0.1655], ["O", "2i", 0.2135, 0.1328, 0.1297], ["O", "2i", 0.2217, 0.8566, 0.3963], ["O", "2i", 0.2618, 0.6422, 0.5144], ["O", "2i", 0.2915, 0.1226, 0.3184], ["O", "2i", 0.3043, 0.591, 0.0858], ["O", "2i", 0.374, 0.6533, 0.257], ["O", "2i", 0.3979, 0.3433, 0.9975], ["O", "2i", 0.4132, 0.3666, 0.2321], ["O", "2i", 0.4207, 0.9818, 0.7266], ["O", "2i", 0.4384, 0.9106, 0.1597], ["O", "2i", 0.4453, 0.2122, 0.4272], ["O", "2i", 0.463, 0.8496, 0.9234], ["O", "2i", 0.4766, 0.4557, 0.4044]], "relaxed_in": "r²SCAN+U+rVV10 (U = 2.5 eV on Fe)", "starting_structure": "a measured one from the Crystallography Open Database"}, "ground_state": {"method": "r²SCAN+U+rVV10", "program": "dft", "energy_above_hull_meV_per_atom": 0, "magnetic_order": "antiferromagnetic"}, "notes_on_the_results": {"notes": ["In the calculated order, spins are opposed in all of the Fe1–Fe3 pairs at 3.07 Å and in all of the Fe2–Fe3 pairs at 3.09 Å. An element's sites are numbered as they come in the structure. The real crystal's pattern can be another.", "It isn't an altermagnet, since an inversion takes one spin's atoms to the other's, which makes the two spins' bands the same at every k-point. None of the orders that were searched is one."]}}